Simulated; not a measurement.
{"formula": "Sc5Ti3N8", "space_group": "R-3m", "property": "shifts of the vibrations at Γ with pressure", "method": {"name": "harmonic modes at Γ, from force constants by perturbation theory in r²SCAN, in cells with 2% less and more volume, with the shape and atoms relaxed", "program": "The DFT code, with our own scripts for the modes and their slopes", "known_error": "In our only test on a metal, Sb, the slope was nearly twice the measured one, while in 14 insulators without moments, half of 62 measured slopes, all under 10 cm⁻¹ per GPa, were met within 0.4."}, "notes": ["A Grüneisen parameter is −d ln ν/d ln V, and a slope is that times the frequency over the bulk modulus, both at zero pressure and 0 K.", "In our tests on 20 non-magnetic metals in r²SCAN, 1.5 times the k-points along each axis changed the highest line's Grüneisen parameter by 3% or less in 18, and by 10 and 14% in the other two.", "In our tests, two codes' Grüneisen parameters differed by up to 0.15 for lines above 170 cm⁻¹, and mostly by up to 0.4 for those from 90 to 150, and none under 90 was compared.", "The k-points can move a metal's low modes far: in our tests a denser mesh raised one by half in one metal, and made a large imaginary one real in another."], "caution": "Some of these results are doubtful; see the notes after them.", "values": {"highest_mode_slope_cm-1_per_GPa": 3.2, "highest_mode_gruneisen_parameter": 1.15, "least_gruneisen_parameter_of_modes_from_50_cm-1": 1.15, "modes": [{"frequency_cm-1": 195, "symmetry": "Eu", "allowed_in": "infrared", "gruneisen_parameter": 3.34, "slope_cm-1_per_GPa": 2.7, "kinetic_energy_and_motion": "Ti 69%, Sc 30%"}, {"frequency_cm-1": 207, "symmetry": "Eu", "allowed_in": "infrared", "gruneisen_parameter": 2.84, "slope_cm-1_per_GPa": 2.4, "kinetic_energy_and_motion": "Ti 63%, Sc 36%"}, {"frequency_cm-1": 208, "symmetry": "A1u", "allowed_in": "neither Raman nor infrared", "gruneisen_parameter": 2.86, "slope_cm-1_per_GPa": 2.5, "kinetic_energy_and_motion": "Ti 64%, Sc 34%"}, {"frequency_cm-1": 226, "symmetry": "A2u", "allowed_in": "infrared", "gruneisen_parameter": 2.65, "slope_cm-1_per_GPa": 2.5, "kinetic_energy_and_motion": "Sc 62%, Ti 37%"}, {"frequency_cm-1": 237, "symmetry": "Eu", "allowed_in": "infrared", "gruneisen_parameter": 2.27, "slope_cm-1_per_GPa": 2.2, "kinetic_energy_and_motion": "Sc 76%, Ti 24%"}, {"frequency_cm-1": 277, "symmetry": "Eu", "allowed_in": "infrared", "gruneisen_parameter": 1.46, "slope_cm-1_per_GPa": 1.7, "kinetic_energy_and_motion": "Sc 60%, Ti 37%"}, {"frequency_cm-1": 278, "symmetry": "A1u", "allowed_in": "neither Raman nor infrared", "gruneisen_parameter": 1.47, "slope_cm-1_per_GPa": 1.7, "kinetic_energy_and_motion": "Sc 63%, Ti 35%"}, {"frequency_cm-1": 281, "symmetry": "Eu", "allowed_in": "infrared", "gruneisen_parameter": 1.29, "slope_cm-1_per_GPa": 1.5, "kinetic_energy_and_motion": "Sc 73%, Ti 24%"}, {"frequency_cm-1": 282, "symmetry": "A2u", "allowed_in": "infrared", "gruneisen_parameter": 1.29, "slope_cm-1_per_GPa": 1.5, "kinetic_energy_and_motion": "Sc 66%, Ti 30%"}, {"frequency_cm-1": 337, "symmetry": "A2u", "allowed_in": "infrared", "gruneisen_parameter": 2.05, "slope_cm-1_per_GPa": 2.8, "kinetic_energy_and_motion": "Sc 65%, Ti 31%"}, {"frequency_cm-1": 344, "symmetry": "Eu", "allowed_in": "infrared", "gruneisen_parameter": 1.97, "slope_cm-1_per_GPa": 2.8, "kinetic_energy_and_motion": "Sc 79%, Ti 17%"}, {"frequency_cm-1": 424, "symmetry": "A2u", "allowed_in": "infrared", "gruneisen_parameter": 1.39, "slope_cm-1_per_GPa": 2.4, "kinetic_energy_and_motion": "Sc 67%, Ti 26%"}, {"frequency_cm-1": 447, "symmetry": "A2u", "allowed_in": "infrared", "gruneisen_parameter": 1.34, "slope_cm-1_per_GPa": 2.5, "kinetic_energy_and_motion": "Sc 73%, Ti 17%"}, {"frequency_cm-1": 448, "symmetry": "Eu", "allowed_in": "infrared", "gruneisen_parameter": 1.42, "slope_cm-1_per_GPa": 2.6, "kinetic_energy_and_motion": "Sc 66%, Ti 18%, N 16%"}, {"frequency_cm-1": 461, "symmetry": "A1u", "allowed_in": "neither Raman nor infrared", "gruneisen_parameter": 1.75, "slope_cm-1_per_GPa": 3.3, "kinetic_energy_and_motion": "N 97%; stretches Sc–N and Ti–N"}, {"frequency_cm-1": 467, "symmetry": "Eu", "allowed_in": "infrared", "gruneisen_parameter": 1.76, "slope_cm-1_per_GPa": 3.4, "kinetic_energy_and_motion": "N 97%; stretches Sc–N and Ti–N"}, {"frequency_cm-1": 468, "symmetry": "Eu", "allowed_in": "infrared", "gruneisen_parameter": 1.81, "slope_cm-1_per_GPa": 3.5, "kinetic_energy_and_motion": "N 63%, Sc 23%; stretches Ti–N and Sc–N"}, {"frequency_cm-1": 469, "symmetry": "A2g", "allowed_in": "neither Raman nor infrared", "gruneisen_parameter": 1.8, "slope_cm-1_per_GPa": 3.5, "kinetic_energy_and_motion": "N 100%; stretches Ti–N and Sc–N"}, {"frequency_cm-1": 473, "symmetry": "Eg", "allowed_in": "Raman", "gruneisen_parameter": 1.79, "slope_cm-1_per_GPa": 3.5, "kinetic_energy_and_motion": "N 100%"}, {"frequency_cm-1": 485, "symmetry": "A2u", "allowed_in": "infrared", "gruneisen_parameter": 1.7, "slope_cm-1_per_GPa": 3.4, "kinetic_energy_and_motion": "N 63%, Ti 26%; stretches Ti–N"}, {"frequency_cm-1": 487, "symmetry": "Eg", "allowed_in": "Raman", "gruneisen_parameter": 1.72, "slope_cm-1_per_GPa": 3.5, "kinetic_energy_and_motion": "N 100%; stretches Ti–N and Sc–N"}, {"frequency_cm-1": 494, "symmetry": "A1g", "allowed_in": "Raman", "gruneisen_parameter": 1.7, "slope_cm-1_per_GPa": 3.4, "kinetic_energy_and_motion": "N 100%; stretches Sc–N and Ti–N"}, {"frequency_cm-1": 508, "symmetry": "Eu", "allowed_in": "infrared", "gruneisen_parameter": 1.51, "slope_cm-1_per_GPa": 3.1, "kinetic_energy_and_motion": "N 93%; stretches Sc–N"}, {"frequency_cm-1": 513, "symmetry": "A2u", "allowed_in": "infrared", "gruneisen_parameter": 1.52, "slope_cm-1_per_GPa": 3.2, "kinetic_energy_and_motion": "N 94%; stretches Sc–N"}, {"frequency_cm-1": 549, "symmetry": "Eg", "allowed_in": "Raman", "gruneisen_parameter": 1.52, "slope_cm-1_per_GPa": 3.4, "kinetic_energy_and_motion": "N 100%; stretches Sc–N"}, {"frequency_cm-1": 565, "symmetry": "Eu", "allowed_in": "infrared", "gruneisen_parameter": 1.32, "slope_cm-1_per_GPa": 3.1, "kinetic_energy_and_motion": "N 95%; stretches Sc–N"}, {"frequency_cm-1": 569, "symmetry": "A2u", "allowed_in": "infrared", "gruneisen_parameter": 1.32, "slope_cm-1_per_GPa": 3.1, "kinetic_energy_and_motion": "N 95%; stretches Sc–N"}, {"frequency_cm-1": 613, "symmetry": "Eg", "allowed_in": "Raman", "gruneisen_parameter": 1.34, "slope_cm-1_per_GPa": 3.4, "kinetic_energy_and_motion": "N 100%; stretches Ti–N and Sc–N"}, {"frequency_cm-1": 626, "symmetry": "A1g", "allowed_in": "Raman", "gruneisen_parameter": 1.29, "slope_cm-1_per_GPa": 3.3, "kinetic_energy_and_motion": "N 100%; stretches Sc–N and Ti–N"}, {"frequency_cm-1": 686, "symmetry": "A1g", "allowed_in": "Raman", "gruneisen_parameter": 1.15, "slope_cm-1_per_GPa": 3.2, "kinetic_energy_and_motion": "N 100%; stretches Sc–N"}], "bulk_modulus_GPa": 243, "percent_change_of_axes_for_1_percent_of_volume": {"a": 0.34, "c": 0.33}}, "structure": {"cell": {"a": 6.193, "c": 15.229}, "sites": [["Sc", "3a", 0, 0, 0], ["Sc", "3b", 0, 0, 0.5], ["Sc", "9d", 0.5, 0, 0.5], ["Ti", "9e", 0.5, 0, 0], ["N", "6c", 0, 0, 0.2545], ["N", "18h", 0.1632, 0.8368, 0.5868]], "relaxed_in": "r²SCAN", "starting_structure": "a calculated one from the Alexandria database"}, "ground_state": {"method": "r²SCAN", "program": "dft", "energy_above_hull_meV_per_atom": 4, "magnetic_order": "none"}, "notes_on_the_results": {"notes": ["If it's really a metal, free electrons largely hide the infrared lines.", "A separate calculation of its harmonic spectrum, by frozen waves, found no imaginary mode at its own wavevectors."]}, "run_times": {"this_property": ["r²SCAN relaxation in a fixed cell, 5 runs (16 atoms, 8×8×8 k-mesh): from 9 s to 25 s (both of those: 1 step) on 16 vCPUs (Intel Xeon), summing to 88 s.", "r²SCAN DFPT Γ-point phonons with their ground state, 3 runs (16 atoms, 8×8×8 k-mesh): 38 to 56 min each on 16 vCPUs (Intel Xeon), summing to 2.5 h.", "Together these used 40 vCPU-hours."]}}